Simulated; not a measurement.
{"formula": "AgZn3InS5", "space_group": "P1", "property": "infrared spectrum", "method": {"name": "r²SCAN, from the harmonic vibrations at Γ and the Born charges", "program": "dft", "known_error": "In our tests of r²SCAN on 200 measured infrared and Raman lines of 41 crystals, half of the frequencies were within 1.6% and nine in ten within 7%, soft ones worst, but no intensity was compared with a measurement."}, "notes": ["By symmetry, the optical modes are 57A, seen in both Raman and infrared spectra.", "Only a few kinds of bond are examined in naming a mode's motion, so it may also stretch others.", "The lines are at their harmonic, transverse frequencies. Stability away from Γ wasn't calculated. Intensities are areas, averaged over directions and for a mole of the formula as it's written. A relative one has the largest as 100. Only the main shares of the kinetic energy are given.", "The remaining notes are on the crystal's structure and ground state.", "r²SCAN puts Cu's and Ag's filled d levels too high, so such a compound's gap is typically 0.6 to 1.1 eV too narrow, and can close."], "caution": "Some of these results are doubtful; see the notes after them.", "values": {"infrared_active_lines": 57, "strongest_line_cm-1": 237, "its_intensity_km_per_mol": 353, "total_intensity_km_per_mol": 2633, "highest_polar_longitudinal_frequency_cm-1": 352, "lines": [{"frequency_cm-1": 45, "symmetry": "A", "relative_intensity": 0, "raman_active": true, "kinetic_energy": "Ag 66%"}, {"frequency_cm-1": 47, "symmetry": "A", "relative_intensity": 0, "raman_active": true, "kinetic_energy": "Ag 70%"}, {"frequency_cm-1": 55, "symmetry": "A", "relative_intensity": 0, "raman_active": true, "kinetic_energy": "Ag 77%"}, {"frequency_cm-1": 57, "symmetry": "A", "relative_intensity": 0, "raman_active": true, "kinetic_energy": "Ag 55%, Zn 18%"}, {"frequency_cm-1": 60, "symmetry": "A", "relative_intensity": 0, "raman_active": true, "kinetic_energy": "Ag 61%, Zn 16%"}, {"frequency_cm-1": 64, "symmetry": "A", "relative_intensity": 0, "raman_active": true, "kinetic_energy": "Ag 50%, Zn 24%"}, {"frequency_cm-1": 68, "symmetry": "A", "relative_intensity": 0, "raman_active": true, "kinetic_energy": "In 40%, Zn 30%, S 17%"}, {"frequency_cm-1": 69, "symmetry": "A", "relative_intensity": 0, "raman_active": true, "kinetic_energy": "In 43%, Zn 24%, Ag 17%"}, {"frequency_cm-1": 74, "symmetry": "A", "relative_intensity": 0, "raman_active": true, "kinetic_energy": "In 34%, Zn 30%, Ag 19%"}, {"frequency_cm-1": 77, "symmetry": "A", "relative_intensity": 0, "raman_active": true, "kinetic_energy": "Zn 61%, S 19%"}, {"frequency_cm-1": 86, "symmetry": "A", "relative_intensity": 0, "raman_active": true, "kinetic_energy": "Zn 61%, In 16%, S 15%"}, {"frequency_cm-1": 88, "symmetry": "A", "relative_intensity": 0, "raman_active": true, "kinetic_energy": "Zn 55%, In 26%, S 16%"}, {"frequency_cm-1": 92, "symmetry": "A", "relative_intensity": 0, "raman_active": true, "kinetic_energy": "Zn 62%, In 23%"}, {"frequency_cm-1": 95, "symmetry": "A", "relative_intensity": 0, "raman_active": true, "kinetic_energy": "Zn 60%, In 25%"}, {"frequency_cm-1": 98, "symmetry": "A", "relative_intensity": 0, "raman_active": true, "kinetic_energy": "Zn 77%"}, {"frequency_cm-1": 102, "symmetry": "A", "relative_intensity": 0, "raman_active": true, "kinetic_energy": "Zn 73%"}, {"frequency_cm-1": 106, "symmetry": "A", "relative_intensity": 0, "raman_active": true, "kinetic_energy": "Zn 67%, In 19%"}, {"frequency_cm-1": 110, "symmetry": "A", "relative_intensity": 0, "raman_active": true, "kinetic_energy": "Zn 76%"}, {"frequency_cm-1": 129, "symmetry": "A", "relative_intensity": 0, "raman_active": true, "kinetic_energy": "Zn 60%, S 18%"}, {"frequency_cm-1": 133, "symmetry": "A", "relative_intensity": 0, "raman_active": true, "kinetic_energy": "Zn 57%, S 19%, In 18%"}, {"frequency_cm-1": 147, "symmetry": "A", "relative_intensity": 2, "raman_active": true, "kinetic_energy": "Zn 67%"}, {"frequency_cm-1": 150, "symmetry": "A", "relative_intensity": 0, "raman_active": true, "kinetic_energy": "Zn 59%, In 15%"}, {"frequency_cm-1": 157, "symmetry": "A", "relative_intensity": 4, "raman_active": true, "kinetic_energy": "Zn 63%"}, {"frequency_cm-1": 160, "symmetry": "A", "relative_intensity": 2, "raman_active": true, "kinetic_energy": "Zn 61%, In 18%"}, {"frequency_cm-1": 162, "symmetry": "A", "relative_intensity": 0, "raman_active": true, "kinetic_energy": "Zn 68%"}, {"frequency_cm-1": 165, "symmetry": "A", "relative_intensity": 1, "raman_active": true, "kinetic_energy": "Zn 74%"}, {"frequency_cm-1": 180, "symmetry": "A", "relative_intensity": 0, "raman_active": true, "kinetic_energy": "Zn 85%"}, {"frequency_cm-1": 229, "symmetry": "A", "relative_intensity": 12, "raman_active": true, "kinetic_energy": "S 83%"}, {"frequency_cm-1": 237, "symmetry": "A", "relative_intensity": 100, "raman_active": true, "kinetic_energy": "S 77%, Zn 17%"}, {"frequency_cm-1": 242, "symmetry": "A", "relative_intensity": 15, "raman_active": true, "kinetic_energy": "S 81%, Zn 15%"}, {"frequency_cm-1": 244, "symmetry": "A", "relative_intensity": 72, "raman_active": true, "kinetic_energy": "S 76%, Zn 17%"}, {"frequency_cm-1": 245, "symmetry": "A", "relative_intensity": 92, "raman_active": true, "kinetic_energy": "S 76%, Zn 16%"}, {"frequency_cm-1": 248, "symmetry": "A", "relative_intensity": 13, "raman_active": true, "kinetic_energy": "S 82%"}, {"frequency_cm-1": 251, "symmetry": "A", "relative_intensity": 42, "raman_active": true, "kinetic_energy": "S 77%, Zn 19%"}, {"frequency_cm-1": 259, "symmetry": "A", "relative_intensity": 25, "raman_active": true, "kinetic_energy": "S 81%, Zn 17%", "motion": "stretches Zn–S"}, {"frequency_cm-1": 268, "symmetry": "A", "relative_intensity": 25, "raman_active": true, "kinetic_energy": "S 84%", "motion": "stretches Zn–S"}, {"frequency_cm-1": 276, "symmetry": "A", "relative_intensity": 23, "raman_active": true, "kinetic_energy": "S 84%", "motion": "stretches Zn–S"}, {"frequency_cm-1": 278, "symmetry": "A", "relative_intensity": 50, "raman_active": true, "kinetic_energy": "S 82%, Zn 15%", "motion": "stretches Zn–S"}, {"frequency_cm-1": 283, "symmetry": "A", "relative_intensity": 43, "raman_active": true, "kinetic_energy": "S 81%", "motion": "stretches Zn–S"}, {"frequency_cm-1": 287, "symmetry": "A", "relative_intensity": 44, "raman_active": true, "kinetic_energy": "S 79%, Zn 17%", "motion": "stretches Zn–S"}, {"frequency_cm-1": 290, "symmetry": "A", "relative_intensity": 18, "raman_active": true, "kinetic_energy": "S 80%, Zn 16%", "motion": "stretches Zn–S"}, {"frequency_cm-1": 297, "symmetry": "A", "relative_intensity": 7, "raman_active": true, "kinetic_energy": "S 86%", "motion": "stretches Zn–S"}, {"frequency_cm-1": 300, "symmetry": "A", "relative_intensity": 26, "raman_active": true, "kinetic_energy": "S 83%, Zn 15%", "motion": "stretches Zn–S"}, {"frequency_cm-1": 303, "symmetry": "A", "relative_intensity": 11, "raman_active": true, "kinetic_energy": "S 88%", "motion": "stretches Zn–S"}, {"frequency_cm-1": 308, "symmetry": "A", "relative_intensity": 10, "raman_active": true, "kinetic_energy": "S 89%", "motion": "stretches Zn–S"}, {"frequency_cm-1": 311, "symmetry": "A", "relative_intensity": 7, "raman_active": true, "kinetic_energy": "S 87%", "motion": "stretches Zn–S"}, {"frequency_cm-1": 314, "symmetry": "A", "relative_intensity": 23, "raman_active": true, "kinetic_energy": "S 86%", "motion": "stretches Zn–S"}, {"frequency_cm-1": 318, "symmetry": "A", "relative_intensity": 13, "raman_active": true, "kinetic_energy": "S 92%", "motion": "stretches Zn–S"}, {"frequency_cm-1": 321, "symmetry": "A", "relative_intensity": 7, "raman_active": true, "kinetic_energy": "S 87%", "motion": "stretches In–S and Zn–S"}, {"frequency_cm-1": 323, "symmetry": "A", "relative_intensity": 14, "raman_active": true, "kinetic_energy": "S 89%", "motion": "stretches Zn–S"}, {"frequency_cm-1": 324, "symmetry": "A", "relative_intensity": 4, "raman_active": true, "kinetic_energy": "S 92%", "motion": "stretches Zn–S"}, {"frequency_cm-1": 328, "symmetry": "A", "relative_intensity": 12, "raman_active": true, "kinetic_energy": "S 90%", "motion": "stretches Zn–S"}, {"frequency_cm-1": 335, "symmetry": "A", "relative_intensity": 6, "raman_active": true, "kinetic_energy": "S 91%", "motion": "stretches Zn–S and In–S"}, {"frequency_cm-1": 336, "symmetry": "A", "relative_intensity": 4, "raman_active": true, "kinetic_energy": "S 88%", "motion": "stretches In–S and Zn–S"}, {"frequency_cm-1": 338, "symmetry": "A", "relative_intensity": 2, "raman_active": true, "kinetic_energy": "S 90%", "motion": "stretches Zn–S"}, {"frequency_cm-1": 339, "symmetry": "A", "relative_intensity": 14, "raman_active": true, "kinetic_energy": "S 88%", "motion": "stretches In–S and Zn–S"}, {"frequency_cm-1": 346, "symmetry": "A", "relative_intensity": 0, "raman_active": true, "kinetic_energy": "S 86%", "motion": "stretches Zn–S and In–S"}]}, "structure": {"cell": {"a": 6.433, "b": 6.788, "c": 10.397, "alpha": 70.84, "beta": 89.95, "gamma": 89.91}, "sites": [["Ag", "1a", 0, 0, 0], ["Ag", "1a", 0.498, 0.5224, 0.6046], ["Zn", "1a", 0.0013, 0.1942, 0.5921], ["Zn", "1a", 0.4951, 0.9396, 0.7926], ["Zn", "1a", 0.4966, 0.3366, 0.0077], ["Zn", "1a", 0.496, 0.1272, 0.4069], ["Zn", "1a", 0.9893, 0.3921, 0.2111], ["Zn", "1a", 0.9945, 0.8012, 0.4052], ["In", "1a", 0.4966, 0.7371, 0.1987], ["In", "1a", 0.9962, 0.603, 0.803], ["S", "1a", 0.3585, 0.8151, 0.3969], ["S", "1a", 0.3602, 0.1768, 0.5982], ["S", "1a", 0.3605, 0.3867, 0.2072], ["S", "1a", 0.3802, 0.6019, 0.8181], ["S", "1a", 0.3932, 0.0177, 0.9891], ["S", "1a", 0.8579, 0.9498, 0.785], ["S", "1a", 0.8591, 0.3456, 0.0143], ["S", "1a", 0.8622, 0.1266, 0.4004], ["S", "1a", 0.8807, 0.7168, 0.2165], ["S", "1a", 0.8926, 0.5239, 0.596]], "relaxed_in": "r²SCAN", "starting_structure": "a calculated one from the Materials Project"}, "ground_state": {"method": "r²SCAN", "program": "dft", "energy_above_hull_meV_per_atom": 15, "magnetic_order": "none"}, "notes_on_the_results": {"notes": ["The second strongest line, at 245 cm⁻¹, is 92% as strong as the strongest, so a small error could make them change places.", "The Born charges, as means over directions and each element's atoms, are 0.97 for Ag, 2.03 for Zn, 2.84 for In and −1.98 for S. A line's dipole needn't follow from the mean Born charges, since their principal values run from −2.40 to −1.41 for S."]}, "run_times": {"this_property": ["r²SCAN DFPT Γ-point phonons, permittivity and Born charges with their ground state (20 atoms, 36 k-points, further k-points of its own for the field's response): 11 s on one H100 GPU."]}}